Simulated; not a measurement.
{"title": "On bare hexagonal La₂O₃(0001), one La atom takes 3 Cl and then 2 PMe₃", "sort": "ligand addition", "process": "A model of a step in thermal atomic layer etching. Materials and reagents are varied systematically, so this pair needn't be a known or workable etch.", "surface": "bare hexagonal La₂O₃(0001). The reacting atom is one of the top La atoms, chosen for its low coordination. It starts with 6 O as neighbours.", "notation": "Each energy is that of its equation's right side less the left, so it's negative where energy is released. What isn't in square brackets is a gas. PMe₃ is trimethylphosphine.", "series": [{"series": "On oxides, a metal atom takes 3 Cl and then 2 PMe₃", "what_changes": "the surface", "here": "bare hexagonal La₂O₃(0001)"}, {"series": "On bare hexagonal La₂O₃(0001), one La atom takes 3 Cl and then 2 of a neutral base", "what_changes": "the ligand", "here": "PMe₃"}, {"series": "On bare hexagonal La₂O₃(0001), one La atom takes 3 Cl and then one PMe₃ after another", "what_changes": "their number", "here": 2}], "method": {"slab": "The slab was cut from the bulk crystal, with 2 layers of five planes, of which the lowest is held. Its back is bare and relaxed. For this record DFT relaxed all but the 45 held atoms of the slab's 90 (La₃₆O₅₄), in a periodic cell of 11.79 by 11.79 Å at 120° (1.20 nm²) that is 30 Å high.", "dft": "Plane-wave PAW DFT in our DFT code, with a cutoff of 570 eV (around which the plane waves fade out), a 2×2 mesh of k-points shifted from Γ by 0.5 and 0.5 of a step, Gaussian smearing of 0.02 eV and a dipole correction. Each gas is one molecule in a box, at the same cutoff. Structures were converged on r²SCAN+rVV10's own forces, to 0.03 eV/Å unless a doubt says otherwise, by our optimiser, in which a learned potential only chooses the next point. Each energy is then a single point with a search for lower electronic states, magnetic ones included. The values in HSE06-D3(BJ), rev-vdW-DF2, RPBE and ωB97M-V are such single points on r²SCAN+rVV10's structures, and not those methods' own minima or saddles. RPBE has no dispersion term, so can put a state that dispersion binds, as it does a large adsorbed molecule, far too high.", "search": "Each changed surface was searched with the potential PET-MAD-S 1.6, learned from r²SCAN without spin, with D3(BJ) added, in 480 to 816 relaxations from random starts, short hot dynamics, ligands placed anew, hops of anions and hops of protons. Only forms in which every ligand is whole and bonded to the reacting atom, and no other metal atom has moved by over 1.6 Å, were counted. Those counts include a deeper search, from new starts and with more moves of anions, for the surface with 3 Cl and 1 PMe₃ on its La atom and 3 H on its O atoms, the surface with 3 Cl and 2 PMe₃ on its La atom and 3 H on its O atoms and the surface without its La atom and with 3 H in its place. Some of its starts had the Cl and OH where other ligands' searches had put them. The vacancy was also searched without the limit on moves, which gained 0.1 eV at most. More starts were then made from these states' forms and their relatives' (with other ligands, or more or fewer, on this slab or a like one), and most were first relaxed and ranked with a second learned potential. Such a start led DFT to the given form of [the surface with 3 Cl and 1 PMe₃ on its La atom and 3 H on its O atoms]. This record's counts and times leave out that ranking, and the starts that weren't kept. Molecules' shapes and spins were searched with the learned potential OrbMol-v2. DFT relaxed the lowest one or few of each, and its own lowest is given. A lower form may exist.", "crystal": "The bulk crystal is La₂O₃ in the space group P-3m1, relaxed in r²SCAN+rVV10, with a 6×6×3 mesh of k-points."}, "known_errors": ["This sort of step hasn't been checked against measurements on surfaces.", "A search with twice the effort and another seed led DFT to a form of one of the changed surfaces over 0.1 eV lower in 11 of 46 repeated cases (by up to 1.33 eV). Those repeats were made without any deeper search. On halides, slabs with 1.5 to 2.1 times the atoms changed 12 cases' energies by 0.076 eV on average (2.1% of their mean size), and by at most 0.22. VASP, on the same structures and where it found the same total moments, changed 26 cases' energies by 0.035 eV on average (1.3% of their mean size), and by at most 0.18. A finer k-mesh changed 24 cases' energies by 0.007 eV on average (0.2% of their mean size), and by at most 0.08.", "With two or more ligands on the atom, one search alone can miss a far lower form. ", "Molecules and crystals passed our check of the changes between like cases, against measured or tabulated enthalpies, which include the vibrations that these energies lack. r²SCAN+rVV10's mean errors, with their shares of the enthalpies' mean size, were 0.17 eV (5%) for 19 sublimations of halides, 0.10 eV (9%) for 13 gaseous dimers and adducts, 0.31 eV (33%) for 9 gas reactions that each exchange two to four F for Cl (half of it from InF₃ alone) and 0.33 eV (35%) for 4 reactions that form gaseous acetylacetonates. In the first two groups its values mostly lie above the enthalpies. On r²SCAN+rVV10's structures the four shares were 4, 8, 50 and 52% in HSE06-D3(BJ); 11, 10, 39 and 46% in rev-vdW-DF2; 43, 42, 41 and 53% in RPBE; 4, 5, 35 and 24% in ωB97M-V.", "Energies are electronic ones, extrapolated to no smearing, with no zero-point, thermal or entropy terms and no spin–orbit coupling. They hold for this slab and coverage, and the slab's size wasn't varied for this case.", "These are differences between minima. No barrier was calculated, nor any decomposition of the ligands, and each gas is the one written molecule, though some would condense or form larger ones."], "values": [{"quantity": "energy to take up the last ligand", "definition": "[the surface with 3 Cl and 1 PMe₃ on its La atom and 3 H on its O atoms] + PMe₃ → [the surface with 3 Cl and 2 PMe₃ on its La atom and 3 H on its O atoms]", "eV": {"r²SCAN+rVV10": -0.41, "HSE06-D3(BJ)": -0.55, "rev-vdW-DF2": -0.33, "RPBE": 0.49, "ωB97M-V": -0.46}, "agreement": "The 4 methods with dispersion agree on the sign, and span 0.22 eV, or 54% of r²SCAN+rVV10's value. RPBE, without dispersion, has the opposite sign to r²SCAN+rVV10."}, {"quantity": "energy for the atom to leave with its ligands", "definition": "[the surface with 3 Cl and 2 PMe₃ on its La atom and 3 H on its O atoms] → [the surface without its La atom and with 3 H in its place] + LaCl₃(PMe₃)₂", "eV": {"r²SCAN+rVV10": 4.22, "HSE06-D3(BJ)": 4.78, "rev-vdW-DF2": 3.58, "RPBE": 0.5, "ωB97M-V": 4.41}, "agreement": "The 4 methods with dispersion agree on the sign, and span 1.20 eV, or 28% of r²SCAN+rVV10's value. RPBE, without dispersion, has the same sign as r²SCAN+rVV10."}, {"quantity": "energy of the whole removal from this site", "definition": "[the starting surface] + 3 HCl + 2 PMe₃ → [the surface without its La atom and with 3 H in its place] + LaCl₃(PMe₃)₂", "eV": {"r²SCAN+rVV10": -3.25, "HSE06-D3(BJ)": -3.34, "rev-vdW-DF2": -2.93, "RPBE": -3.09, "ωB97M-V": -3.13}, "agreement": "The 4 methods with dispersion agree on the sign, and span 0.41 eV, or 13% of r²SCAN+rVV10's value. RPBE, without dispersion, has the same sign as r²SCAN+rVV10."}, {"quantity": "energy of the whole removal from the bulk crystal", "definition": "[one La atom's share of the bulk crystal] + 3 HCl + 2 PMe₃ → LaCl₃(PMe₃)₂ + 1.5 H₂O", "eV": {"r²SCAN+rVV10": -1.72, "HSE06-D3(BJ)": -1.77, "rev-vdW-DF2": -1.54, "RPBE": -1.99, "ωB97M-V": -1.57}, "agreement": "The 4 methods with dispersion agree on the sign, and span 0.23 eV, or 13% of r²SCAN+rVV10's value. RPBE, without dispersion, has the same sign as r²SCAN+rVV10."}], "notes": ["In the search for the surface with 3 Cl and 1 PMe₃ on its La atom and 3 H on its O atoms, DFT met a form 0.29 eV lower in which a ligand was no longer bonded to the reacting atom. That form was passed over, so the state may be metastable.", "In the search for the surface with 3 Cl and 2 PMe₃ on its La atom and 3 H on its O atoms, the learned potential met a form 1.20 eV below its own lowest, in which a ligand was no longer bonded to the reacting atom, and which DFT didn't calculate. That form was passed over, so the state may be metastable."], "states": {"about": "All of these are r²SCAN+rVV10's, unless a key names another method. An atom's number is its place in the cell, and a bonded neighbour is any atom within about 1.3 times the sum of the covalent radii. A slab's gap and edges are those of the whole thin slab at its k-points, surface states and underside included, so they aren't the material's own. Those points omit Γ, so they can overstate even the slab's gap, and serve only to compare states. Where a molecule has no bound empty level, its LUMO is a state of its box. The dipole is the whole cell's, and is positive where its positive end is on top. Numbers differ from state to state. Positions are those of the reacting atom, its ligands and their bonded neighbours, or of the atoms around a vacancy, with the vacuum along +z.", "each": [{"state": "the starting surface", "formula": "La₃₆O₅₄", "bonded_neighbours_Å": {"La78": "O87 2.35, O90 2.35, O86 2.35, O69 2.72, O70 2.72, O72 2.72"}, "bonds_that_tie_it_to_the_surface_Å": {"La78": [2.35, 2.35, 2.35, 2.72, 2.72, 2.72]}, "bader_charges_e": {"La78": 2.09}, "gap_eV": {"r²SCAN+rVV10": 4.45, "HSE06-D3(BJ)": 5.39}, "band_edges_from_the_vacuum_eV": {"r²SCAN+rVV10": {"highest_filled": -5.74, "lowest_empty": -1.29}, "HSE06-D3(BJ)": {"highest_filled": -6.37, "lowest_empty": -0.98}}, "dipole_e_Å": 0.01, "positions_Å": "O69 0.00 6.80 14.16; O70 1.96 10.20 14.16; O72 3.92 6.80 14.16; La78 1.96 7.94 15.67; O86 1.96 5.67 16.27; O87 0.00 9.07 16.27; O90 3.92 9.07 16.27"}, {"state": "the surface with 3 Cl and 1 PMe₃ on its La atom and 3 H on its O atoms", "formula": "La₃₆PC₃H₁₂O₅₄Cl₃", "other_starts_relaxed_by_dft_lie_higher_by_eV": [0.13, 0.29, 0.32, 0.33, 0.33, 0.47], "bonded_neighbours_Å": {"La78": "O87 2.32, O90 2.36, O86 2.37, Cl94 2.97, Cl95 2.99, Cl96 3.36, P97 3.25", "H91": "O72 1.00, La81 2.65, La63 2.66", "H92": "O70 1.00, La63 2.66", "H93": "O89 0.97"}, "bonds_that_tie_it_to_the_surface_Å": {"La78": [2.32, 2.36, 2.37]}, "ligands'_bonds_to_metal_atoms_Å": ["Cl: Cl94–La77 2.93, Cl94–La78 2.97", "Cl: Cl95–La74 2.96, Cl95–La75 3.09, Cl95–La78 2.99", "Cl: Cl96–La78 3.36, Cl96–La79 2.98, Cl96–La81 3.01", "PMe₃: P97–La78 3.25"], "rise_from_its_starting_place_Å": 1.16, "bader_charges_e": {"La78": 2.1, "Cl94": -0.77, "Cl95": -0.77, "Cl96": -0.79, "P97": 1.61, "sum over the ligands": -2.27}, "gap_eV": {"r²SCAN+rVV10": 4.25, "HSE06-D3(BJ)": 5.2}, "dipole_e_Å": -0.2}, {"state": "the surface with 3 Cl and 2 PMe₃ on its La atom and 3 H on its O atoms", "formula": "La₃₆P₂C₆H₂₁O₅₄Cl₃", "other_starts_relaxed_by_dft_lie_higher_by_eV": [0.06, 0.06, 0.07], "bonded_neighbours_Å": {"La78": "O90 2.33, O86 2.34, O87 2.49, Cl94 3.08, Cl91 3.11, Cl92 3.13, P110 3.38, P95 3.40", "H93": "O69 0.99, La75 2.68", "H108": "O70 1.00, La60 2.64", "H109": "O83 0.97"}, "bonds_that_tie_it_to_the_surface_Å": {"La78": [2.33, 2.34, 2.49]}, "ligands'_bonds_to_metal_atoms_Å": ["Cl: Cl91–La76 2.95, Cl91–La78 3.11, Cl91–La79 3.13", "Cl: Cl92–La77 3.02, Cl92–La78 3.13, Cl92–La81 3.00", "Cl: Cl94–La75 2.92, Cl94–La78 3.08", "PMe₃: P95–La78 3.40", "PMe₃: P110–La78 3.38"], "rise_from_its_starting_place_Å": 1.52, "bader_charges_e": {"La78": 2.11, "Cl91": -0.78, "Cl92": -0.78, "Cl94": -0.78, "P95": 1.6, "P110": 1.61, "sum over the ligands": -2.28}, "gap_eV": {"r²SCAN+rVV10": 3.98, "HSE06-D3(BJ)": 4.86}, "band_edges_from_the_vacuum_eV": {"r²SCAN+rVV10": {"highest_filled": -5.35, "lowest_empty": -1.37}, "HSE06-D3(BJ)": {"highest_filled": -5.87, "lowest_empty": -1.01}}, "dipole_e_Å": 0.06, "positions_Å": "La60 0.00 9.08 12.69; O69 -0.13 6.63 14.14; O70 2.07 10.22 14.01; La75 -2.00 8.13 15.75; La76 -0.09 11.46 15.70; La77 3.91 4.57 15.72; La78 1.99 7.91 17.18; La79 3.92 11.28 15.79; La81 5.80 7.99 15.73; O83 -1.97 5.63 16.71; O86 1.92 5.79 16.19; O87 0.39 8.87 15.54; O90 3.81 9.03 16.26; Cl91 1.70 10.90 17.97; Cl92 4.62 6.42 18.00; H93 0.33 7.29 14.73; Cl94 -0.83 7.97 18.43; P95 3.47 8.92 20.07; C96 4.42 7.86 21.23; C97 2.61 10.01 21.27; C98 4.83 10.03 19.53; H99 5.09 7.22 20.66; H100 3.74 7.22 21.80; H101 4.99 8.46 21.93; H102 3.31 10.43 22.00; H103 2.11 10.82 20.73; H104 1.84 9.44 21.80; H105 5.52 9.48 18.88; H106 4.42 10.88 18.98; H107 5.39 10.42 20.39; H108 1.66 9.61 14.68; H109 -1.79 5.99 17.59; P110 1.43 5.63 19.62; C111 2.78 4.52 20.19; C112 0.14 4.34 19.31; C113 0.80 6.29 21.21; H114 3.11 3.90 19.36; H115 2.44 3.87 21.01; H116 3.63 5.11 20.52; H117 -0.03 3.74 20.21; H118 -0.81 4.81 19.04; H119 0.45 3.65 18.52; H120 0.62 5.49 21.93; H121 1.52 6.99 21.63; H122 -0.12 6.84 21.02"}, {"state": "PMe₃", "formula": "PC₃H₉", "bader_charges_e": {"P1": 1.6}}, {"state": "the surface without its La atom and with 3 H in its place", "formula": "La₃₅H₃O₅₄", "other_starts_relaxed_by_dft_lie_higher_by_eV": [0.25, 0.39, 0.44], "bonded_neighbours_Å": {"H90": "O85 0.96", "H91": "O86 0.96", "H92": "O89 0.96", "O85": "H90 0.96, La77 2.44, La74 2.44", "O86": "H91 0.96, La76 2.44, La75 2.45", "O89": "H92 0.96, La78 2.44, La80 2.45", "O70": "La61 2.47, La78 2.58, La76 2.59, La63 2.83, La60 2.84", "O72": "La62 2.45, La80 2.49, La77 2.66, La63 2.74, La59 2.90", "O69": "La56 2.45, La75 2.50, La74 2.65, La60 2.75, La59 2.90"}, "gap_eV": {"r²SCAN+rVV10": 4.36, "HSE06-D3(BJ)": 5.16}, "dipole_e_Å": 0.13, "positions_Å": "O69 -0.36 6.74 14.15; O70 1.97 10.51 14.17; O72 4.28 6.75 14.15; O85 1.96 5.69 15.98; O86 -0.29 9.24 16.77; O89 4.24 9.26 16.80; H90 1.97 6.66 15.94; H91 0.30 8.89 17.44; H92 3.72 8.95 17.55"}, {"state": "LaCl₃(PMe₃)₂", "formula": "LaP₂C₆H₁₈Cl₃", "other_starts_relaxed_by_dft_lie_higher_by_eV": [0.12], "bonded_neighbours_Å": {"La1": "Cl4 2.63, Cl2 2.67, Cl3 2.67, P18 3.09, P5 3.09"}, "bader_charges_e": {"La1": 2.0, "Cl2": -0.73, "Cl3": -0.73, "Cl4": -0.74, "P5": 1.62, "P18": 1.63}, "homo_lumo_gap_eV": {"r²SCAN+rVV10": 4.53, "HSE06-D3(BJ)": 5.55}, "positions_Å": "La1 10.73 8.73 9.82; Cl2 9.52 8.37 7.48; Cl3 12.31 10.83 10.27; Cl4 10.36 6.98 11.74; P5 13.09 8.24 7.89; C6 14.81 8.31 8.50; C7 13.10 6.79 6.78; C8 13.04 9.64 6.72; H9 15.53 8.32 7.68; H10 15.02 7.45 9.14; H11 14.93 9.21 9.11; H12 13.88 6.87 6.03; H13 12.13 6.73 6.29; H14 13.24 5.88 7.36; H15 12.08 9.64 6.21; H16 13.14 10.57 7.27; H17 13.84 9.56 5.98; P18 8.76 11.10 9.69; C19 9.31 12.10 8.27; C20 7.00 10.81 9.32; C21 8.72 12.33 11.04; H22 9.28 11.48 7.37; H23 10.34 12.42 8.43; H24 8.67 12.97 8.13; H25 6.48 11.75 9.12; H26 6.52 10.32 10.17; H27 6.93 10.16 8.45; H28 8.12 13.21 10.76; H29 9.74 12.65 11.26; H30 8.29 11.89 11.94"}, {"state": "HCl", "formula": "HCl", "bonded_neighbours_Å": {"H1": "Cl2 1.28"}, "bader_charges_e": {"H1": 0.29, "Cl2": -0.29}}, {"state": "H₂O", "formula": "H₂O", "bonded_neighbours_Å": {"H1": "O2 0.96"}, "bader_charges_e": {"H1": 0.57, "O2": -1.14}}]}, "run_times": ["r²SCAN+rVV10 relaxation in our DFT code, with the learned potential PET-MAD choosing the steps, 24 runs (90 to 122 atoms): 78 to 505 s each on 16 vCPUs (AMD EPYC, AMD EPYC 9755, Intel Xeon, Intel Xeon 6975P-C).", "r²SCAN+rVV10 single point in our DFT code, with a search for lower electronic states, 24 runs (90 to 122 atoms): 153 to 683 s each on 16 vCPUs (AMD EPYC, AMD EPYC 9755, Intel Xeon).", "search for low forms with the learned potential PET-MAD and D3(BJ), 23 runs (90 to 122 atoms): 793 to 4,721 s each on 16 vCPUs (AMD EPYC, Intel Xeon).", "search for low forms with the learned potential PET-MAD and D3(BJ) (90 atoms): 1,950 s on 32 vCPUs (AMD EPYC).", "rev-vdW-DF2 single point in our DFT code, with a search for lower electronic states, 5 runs (90 to 122 atoms): 117 to 307 s each on 16 vCPUs (AMD EPYC, Intel Xeon 6975P-C).", "RPBE single point in our DFT code, with a search for lower electronic states, 5 runs (90 to 122 atoms): 108 to 456 s each on 16 vCPUs (AMD EPYC, AMD EPYC 9755).", "HSE06-D3(BJ) single point in our DFT code, with a search for lower electronic states, 4 runs (90 to 122 atoms): 26 to 36 s each on one H200.", "ωB97M-V single point in our DFT code, with a search for lower electronic states, 3 runs (90 to 122 atoms): 84 to 113 s each on one H200.", "HSE06-D3(BJ) single point in our DFT code, with a search for lower electronic states (109 atoms): 41 s on one H100.", "ωB97M-V single point in our DFT code, with a search for lower electronic states, 2 runs (92 to 109 atoms): 91 to 96 s each on one H100.", "search for a molecule's low forms with the learned potential OrbMol-v2, 4 runs (2 to 30 atoms): 8 to 92 s each on 8 vCPUs (AMD EPYC).", "r²SCAN+rVV10 relaxation of a molecule in our DFT code, with the learned potential OrbMol-v2 choosing the steps, 5 runs (2 to 30 atoms): 13 to 63 s each on 16 vCPUs (AMD EPYC).", "r²SCAN+rVV10 single point of a molecule in our DFT code, with a search for lower electronic states, 3 runs (2 to 13 atoms): 32 to 38 s each on 8 vCPUs (AMD EPYC).", "rev-vdW-DF2 single point of a molecule in our DFT code, with a search for lower electronic states, 3 runs (2 to 13 atoms): 18 to 22 s each on 8 vCPUs (AMD EPYC).", "RPBE single point of a molecule in our DFT code, with a search for lower electronic states, 3 runs (2 to 13 atoms): 9 to 13 s each on 8 vCPUs (AMD EPYC).", "HSE06-D3(BJ) single point of a molecule in our DFT code, with a search for lower electronic states, 3 runs (2 to 13 atoms): 17 to 32 s each on 8 vCPUs (AMD EPYC).", "ωB97M-V single point of a molecule in our DFT code, with a search for lower electronic states, 3 runs (2 to 13 atoms): 60 to 83 s each on 8 vCPUs (AMD EPYC).", "a run of our DFT code that needed more memory (92 atoms): 259 s on 16 vCPUs (AMD EPYC).", "r²SCAN+rVV10 single point of a molecule in our DFT code, with a search for lower electronic states, 2 runs (30 atoms): 60 to 73 s each on 16 vCPUs (AMD EPYC).", "rev-vdW-DF2 single point of a molecule in our DFT code, with a search for lower electronic states (30 atoms): 34 s on 16 vCPUs (AMD EPYC).", "RPBE single point of a molecule in our DFT code, with a search for lower electronic states (30 atoms): 24 s on 16 vCPUs (AMD EPYC).", "HSE06-D3(BJ) single point of a molecule in our DFT code, with a search for lower electronic states (30 atoms): 19 s on one H200.", "ωB97M-V single point of a molecule in our DFT code, with a search for lower electronic states (30 atoms): 45 s on one H100.", "r²SCAN+rVV10 single point of the bulk crystal in our DFT code, with a search for lower electronic states (5 atoms): 5 s on 16 vCPUs (AMD EPYC).", "rev-vdW-DF2 single point of the bulk crystal in our DFT code, with a search for lower electronic states (5 atoms): 4 s on 16 vCPUs (AMD EPYC).", "RPBE single point of the bulk crystal in our DFT code, with a search for lower electronic states (5 atoms): 5 s on 16 vCPUs (AMD EPYC).", "HSE06-D3(BJ) single point of the bulk crystal in our DFT code, with a search for lower electronic states (5 atoms): 13 s on one H200.", "ωB97M-V single point of the bulk crystal in our DFT code, with a search for lower electronic states (5 atoms): 15 s on one H200."]}